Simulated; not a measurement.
{"material": "amorphous TiO₂", "defect": "La in place of Ti", "method": "These results are calculated by density functional theory, in the hybrid HSE06 unless a key names another functional. The film is modelled by 6 periodic cells, with no surface, which were chosen from 8 for a low energy and a wide gap. First the learned potential PET-MAD-S 1.6 quenched them from the melt at about 50 K/ps, with springs to keep hot anions from pairing. r²SCAN then aged each by keeping whichever of over 100 local disturbances lowered it, and r²SCAN+rVV10 relaxed it to zero stress. Plain r²SCAN then relaxed its atoms once more. Each site is a random Ti atom of a cell. The film only relaxes about the defect, and isn't melted or annealed with it, so an impurity that was there during growth may be bonded otherwise. Our plane-wave PAW DFT code relaxed each charge at fixed volume and spin, first in r²SCAN (500 eV) from distorted starts and from the neighbouring charges' structures, and then in HSE06 (450 eV) from the best of those, at Γ. Spin–orbit coupling and zero-point motion are left out. Charged cells have Kumagai and Oba's correction, and vertical levels that of Gake et al., both in our own code, with the film's dielectric constants from perturbation theory in r²SCAN, at Γ in one to three of its cells.", "known_error": "In our tests, mostly on vacancies, H and main-group guests in oxides and nitrides, a site's thermodynamic level in HSE06 moved by 0.05 eV in VASP at the same structures (root mean square), by 0.2 in a cell four times as large, and by 0.2 with 60% more starts, which moved a mean of six sites by 0.1. Most hardly moved, and a few by 1 eV or more. Those starts moved HSE06's vertical levels by 0.4 eV, and formation energies in both HSE06 and r²SCAN by 0.2, apart from two sites in Si₃N₄. Where we compared them, HSE06's gaps of such cells lay from about 1.5 eV under measured ones (SiO₂ and AlN) to about 1 over (Nb₂O₅), so whether a level near an edge is in a real film's gap isn't settled.", "check_against_measurements": "In HSE06, eleven vertical levels in amorphous oxides were 0.9 eV from measured absorption, photoemission and detrapping energies (root mean square), which misses our bar of 0.6, though an absorption also has the attraction that these leave out. The error in a change was 1.2 eV, against 2.1 for predicting none. HSE06's thermodynamic levels in two silicate glasses failed against redox potentials in melts: under 80% of pairs were in order, and changes were worse than predicting none. A melt compensates each charge and these cells don't, and the errors follow the defect's charge, by about 1 eV for each unit.", "definitions": "A level is the Fermi level at which two relaxed charges are equal in energy, whatever barrier lies between them. A vertical level keeps the atoms of its first charge, and has no attraction between electron and hole. Each method's edges are its own highest filled and lowest empty levels of the same cell with nothing added. They can be tail states, and they and the film's own traps can lie on the miscoordinated atoms that a fast quench leaves. U is the level at which a charge gains an electron less that at which it loses one. It is given only at sites where every carrier is on or beside the defect, and the spin on the La changes in both steps with no bond between anions made or broken, so its mean needn't be the difference of the mean levels. A carrier counts as spread if under about half of it lies in a sphere of 15 atoms' volume. So small a cell can't hold a shallow, hydrogen-like state. A state with no unpaired electron is spin-restricted. Each method has its own state of each charge, which is the lowest that it found, except that one with a spread carrier has to be 0.7 eV lower to count, and one with a carrier trapped elsewhere 0.5 eV. Charges that weren't tried can be lower, as the film itself can trap further carriers. A bond is any contact within 0.45 Å of the covalent radii's sum that no third atom bridges at over 80°. Formation energies have the Fermi level at the method's own valence edge, and exchange atoms with double hcp La and ω-Ti. They leave out what the glass itself gained, where undoing the defect shows a gain. If the La held all the change, its formal valence would be the charge plus 4. An atom's spin or share is that in its Voronoi cell.", "charges_tried": ["0", "−1"], "site": "5 of 6", "place_angstrom": [10.46, 6.39, 7.28], "bonds_of_the_Ti_that_was_there_in_r2scan": "O at 1.84, O at 1.90, O at 1.93, O at 1.96, O at 1.97, O at 2.21 Å", "the_host_cells_atoms_by_number_of_bonds_in_r2scan": {"O": {"2": 16, "3": 49, "4": 7}, "Ti": {"5": 12, "6": 21, "7": 3}}, "structure_before_relaxing_made_from_the_r2scan_host": {"lattice_angstrom": [[10.598, 0.088, -0.123], [0.089, 10.547, -0.091], [-0.128, -0.089, 11.126]], "positions_angstrom": {"O1": [3.13, 9.48, 5.54], "O2": [3.75, 8.34, 9.42], "O3": [0.63, 1.91, 8.08], "O4": [7.34, 2.26, 3.4], "O5": [7.53, 2.37, 9.15], "O6": [6.27, 10.16, 5.37], "O7": [8.81, 9.53, 0.02], "O8": [8.12, 7.13, 4.63], "O9": [8.92, 0.26, 5.01], "O10": [9.63, 1.46, 10.42], "O11": [5.44, 4.07, 9.72], "O12": [1.95, 5.38, 2.14], "O13": [6.67, 7.08, 6.96], "O14": [5.39, 8.2, 3.67], "O15": [3.64, 4.04, 0.66], "O16": [0.79, 0.66, 3.8], "O17": [9.02, 5.43, 6.49], "O18": [6.1, 1.52, 6.97], "O19": [10.34, 7.64, 5.94], "O20": [7.91, 5.31, 10.35], "O21": [2.17, 3.1, 3.22], "O22": [5.11, 6.12, 11.08], "O23": [2.23, 6.89, 5.01], "O24": [5.13, 3.42, 3.04], "O25": [3.52, 4.98, 4.67], "O26": [7.21, 5.79, 2.03], "O27": [8.35, 9.03, 6.47], "O28": [0.64, 10.0, 6.58], "O29": [6.01, 10.56, 2.42], "O30": [3.5, 0.93, 7.66], "O31": [9.66, 4.08, 8.82], "O32": [0.9, 4.98, 6.38], "O33": [2.56, 6.31, 10.87], "O34": [4.18, 6.16, 2.51], "O35": [1.37, 2.35, 0.89], "O36": [4.38, 1.67, 1.07], "O37": [5.25, 1.43, 9.38], "O38": [9.12, 7.21, 8.45], "O39": [0.69, 5.95, 9.11], "O40": [3.6, 5.98, 8.48], "O41": [7.16, 1.04, 0.64], "O42": [3.0, 0.09, 2.86], "O43": [9.89, 7.13, 0.0], "O44": [0.43, 8.78, 4.14], "O45": [6.05, 5.76, 4.3], "O46": [0.76, 10.27, 1.14], "O47": [2.78, 3.23, 9.5], "O48": [1.81, 7.35, 7.38], "O49": [5.58, 9.85, 10.35], "O50": [8.08, 4.43, 4.51], "O51": [7.53, 10.13, 8.44], "O52": [6.28, 7.63, 9.26], "O53": [3.29, 3.84, 7.0], "O54": [4.33, 6.8, 6.23], "O55": [10.52, 4.6, 0.42], "O56": [8.95, 1.49, 7.19], "O57": [2.75, 0.55, 10.2], "O58": [6.61, 8.27, 1.22], "O59": [4.0, 8.55, 0.94], "O60": [9.91, 2.73, 2.27], "O61": [2.97, 8.24, 3.13], "O62": [1.12, 8.0, 1.58], "O63": [0.93, 8.61, 9.83], "O64": [8.27, 8.79, 3.0], "O65": [1.73, 1.91, 5.9], "O66": [6.5, 4.29, 7.0], "O67": [9.08, 0.44, 2.24], "O68": [4.9, 9.3, 7.54], "O69": [9.97, 2.68, 5.0], "O70": [6.81, 3.5, 1.24], "O71": [4.1, 1.34, 4.84], "O72": [-0.13, 4.94, 3.57], "Ti73": [7.53, 0.26, 6.55], "Ti74": [-0.62, 4.42, 5.19], "Ti75": [2.81, 5.58, 6.51], "Ti76": [0.62, 4.04, 2.14], "Ti77": [2.39, 1.54, 4.17], "Ti78": [2.83, 2.16, 11.14], "Ti79": [10.36, 1.41, 0.96], "Ti80": [6.63, 4.93, 0.08], "Ti81": [4.56, 0.14, 6.1], "Ti82": [7.0, 7.32, 3.13], "Ti83": [5.91, 1.85, 1.92], "Ti84": [4.88, 7.5, 7.9], "Ti85": [9.0, 1.65, 3.63], "Ti86": [9.2, 8.66, 4.8], "Ti87": [9.77, 5.48, 10.18], "Ti88": [9.52, 2.36, 8.8], "Ti89": [4.16, 10.36, 9.14], "Ti90": [2.43, 2.4, 7.66], "Ti91": [1.58, 8.54, 5.8], "Ti92": [3.72, 4.79, 10.17], "Ti93": [6.8, 0.66, 9.95], "Ti94": [6.84, 4.29, 3.14], "Ti95": [7.78, 9.87, 1.47], "Ti96": [1.46, 9.57, 2.8], "Ti97": [2.67, 6.98, 1.54], "Ti98": [10.57, 8.75, 0.02], "Ti99": [7.19, 5.58, 5.88], "Ti100": [4.5, 9.42, 2.48], "Ti101": [0.01, 1.09, 6.36], "Ti102": [2.07, 7.3, 9.3], "Ti103": [7.72, 8.19, 8.07], "Ti104": [3.97, 6.92, 4.31], "Ti105": [6.11, 2.94, 8.19], "Ti106": [3.55, 4.41, 2.94], "Ti107": [5.35, 7.99, 10.91], "La108": [10.46, 6.39, 7.28]}}, "gap_in_hse06_ev": 4.22, "gap_in_r2scan_ev": 2.98, "levels": [{"charges": "0/−1", "above_valence_edge_in_hse06_ev": 1.06, "below_conduction_edge_in_hse06_ev": 3.16, "above_valence_edge_in_r2scan_ev": 0.38, "notes_on_hse06": ["Here the spin changes on the atoms beside the La, and hardly on the La itself."]}], "vertical_levels": [{"from_charge": "0", "to_charge": "−1", "above_valence_edge_in_hse06_ev": 2.78, "below_conduction_edge_in_hse06_ev": 1.43}], "states_in_hse06": [{"charge": "0", "unpaired_electrons": 1, "carriers": "on or beside the defect", "lowest_of_the_charges_tried_at_fermi_levels": "below 1.06 eV", "formation_energy_in_r2scan_ev": 3.29, "bonds_of_the_added_La": "O at 2.25, O at 2.27, O at 2.27, O at 2.44, O at 2.45, O at 2.51, O at 2.64, O at 2.98 Å", "atoms_with_most_spin": [{"atom": "O39", "spin": 0.76, "from_the_added_atom_angstrom": 2.4, "bonds": "Ti at 2.07, Ti at 2.31, La at 2.44 Å"}, {"atom": "O33", "spin": 0.15, "from_the_added_atom_angstrom": 4.2, "bonds": "Ti at 1.86, Ti at 1.89, Ti at 2.11 Å"}], "other_minima": [{"uncorrected_energy_over_this_in_hse06_ev": -0.36, "unpaired_electrons": 1, "carriers": "some trapped elsewhere in the film"}, {"uncorrected_energy_over_this_in_hse06_ev": 0.13, "unpaired_electrons": 1, "carriers": "some trapped elsewhere in the film"}], "unpaired_electrons_tried_in_either_method": [1], "starts": {"HSE06": 4, "r²SCAN": 10}, "largest_force_ev_per_angstrom": 0.031, "relaxed_positions_of_atoms_that_moved_over_0.15_angstrom": {"O1": [3.13, 9.27, 5.47], "O2": [3.69, 8.48, 9.46], "O5": [7.66, 2.47, 9.2], "O6": [6.22, 10.25, 5.54], "O17": [8.8, 5.25, 6.52], "O18": [6.54, 1.88, 6.88], "O30": [3.62, 0.9, 7.56], "O31": [9.86, 4.13, 8.96], "O32": [0.84, 4.86, 6.25], "O35": [1.45, 2.23, 0.81], "O37": [5.34, 1.52, 9.25], "O38": [8.86, 7.84, 8.89], "O39": [1.0, 5.51, 9.75], "O40": [3.78, 6.03, 8.69], "O43": [10.0, 6.96, 0.14], "O47": [2.94, 3.22, 9.5], "O48": [1.9, 7.21, 7.41], "O51": [7.45, 10.33, 8.38], "O55": [10.21, 4.25, 0.77], "O56": [9.13, 1.39, 7.32], "O60": [10.12, 2.56, 2.46], "O63": [0.85, 8.34, 9.76], "O66": [6.28, 4.49, 7.06], "Ti74": [-0.76, 4.37, 5.3], "Ti75": [2.62, 5.43, 6.21], "Ti76": [0.6, 4.06, 2.44], "Ti81": [4.36, -0.11, 6.06], "Ti84": [4.89, 7.38, 7.8], "Ti87": [9.81, 5.21, 10.58], "Ti91": [1.45, 8.39, 5.79], "Ti102": [2.31, 7.35, 9.31], "Ti103": [7.51, 8.44, 8.11], "Ti105": [6.23, 3.03, 8.16], "Ti106": [3.55, 4.38, 2.76], "La108": [10.26, 6.44, 7.76]}}, {"charge": "−1", "unpaired_electrons": 0, "lowest_of_the_charges_tried_at_fermi_levels": "above 1.06 eV", "formation_energy_in_r2scan_ev": 3.66, "correction_included_in_hse06_ev": -0.16, "bonds_of_the_added_La": "O at 2.23, O at 2.26, O at 2.29, O at 2.29, O at 2.50, O at 2.51, O at 2.70 Å", "unpaired_electrons_tried_in_either_method": [0], "starts": {"HSE06": 2, "r²SCAN": 8}, "largest_force_ev_per_angstrom": 0.03, "relaxed_positions_of_atoms_that_moved_over_0.15_angstrom": {"O1": [3.1, 9.34, 5.47], "O6": [6.2, 10.23, 5.53], "O11": [5.53, 4.1, 9.84], "O17": [8.75, 5.15, 6.47], "O18": [6.49, 1.84, 6.88], "O19": [10.33, 7.62, 5.71], "O31": [9.78, 4.1, 8.92], "O32": [0.81, 4.88, 6.17], "O33": [2.77, 6.38, 10.98], "O35": [1.48, 2.19, 0.87], "O37": [5.29, 1.51, 9.24], "O38": [8.85, 7.84, 8.89], "O39": [0.86, 5.84, 9.56], "O40": [3.72, 5.99, 8.68], "O43": [9.97, 7.01, 0.21], "O51": [7.42, 10.31, 8.36], "O55": [10.47, 4.32, 0.61], "O56": [9.09, 1.42, 7.29], "O60": [10.02, 2.64, 2.37], "O66": [6.23, 4.45, 7.04], "Ti74": [-0.77, 4.36, 5.23], "Ti75": [2.6, 5.45, 6.22], "Ti76": [0.62, 4.06, 2.39], "Ti81": [4.34, -0.07, 6.08], "Ti87": [9.92, 5.32, 10.49], "Ti91": [1.46, 8.4, 5.79], "Ti99": [7.01, 5.6, 5.88], "Ti103": [7.49, 8.43, 8.1], "Ti106": [3.55, 4.4, 2.77], "La108": [10.15, 6.44, 7.63]}}]}